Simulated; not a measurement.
{"formula": "K2CaSi2O5(CO3)", "space_group": "P6_322", "property": "orbital make-up of the electronic states", "method": {"name": "r²SCAN, with Löwdin's projections of the states", "program": "our DFT code", "known_error": "In our tests on 61 crystals, our DFT code and VASP agreed within 0.05 eV on a centre and 1 point on a share nine times in ten, but another choice of orbitals often changes a share by 10 to 60% of itself, and typically moves a centre by 0.1 eV, or by 0.3 for an early metal's d and 0.7 for a metal's p."}, "notes": ["Our DFT code projects the states on free atoms' orbitals, made orthogonal by Löwdin's method, and our own script averages over energy, so counts and shares are approximate.", "A shell's centre is the mean energy of the middle 80% of its filled states, over all its element's atoms, and its marks are the means around their 10% and 90% points. Its count includes its share of the bonds, so a formally empty shell has one too.", "What a shell has below the lowest energy that is counted, as in the 2s bands of N, O and F, is left out, so its count can be short.", "Energies are from the valence-band top, and states are counted down to −12 eV, or −17 for K 3p. A shell may have gaps between its marks, so its centre is a mean and needn't be a level. Weight in a distant band can pull a mark far out, and the centre too.", "The shares of the highest filled and the lowest empty state are means over any states that are degenerate with them. Those within 0.3 eV can differ, since a flatter band nearby can outweigh that state.", "The empty d shell of Ca is projected on for the shares, and not for the counts.", "The d shell of Ca is wide enough to take in part of the neighbours' states, so its weight in the filled states can be too high.", "The remaining notes are on the crystal's structure and ground state.", "The gap in r²SCAN is typically 20 to 30% too narrow, by our tests."], "caution": "Some of these results are doubtful; see the notes after them.", "values": {"filled_shells": {"K 3p": {"electrons_per_atom": 6.0, "centre_eV": -11.97, "lower_mark_eV": -12.0, "upper_mark_eV": -11.9}, "Si 3p": {"electrons_per_atom": 0.9, "centre_eV": -5.58, "lower_mark_eV": -8.5, "upper_mark_eV": -2.2}, "C 2p": {"electrons_per_atom": 1.4, "centre_eV": -5.8, "lower_mark_eV": -6.2, "upper_mark_eV": -5.7}, "O 2p": {"electrons_per_atom": 5.1, "centre_eV": -3.32, "lower_mark_eV": -7.3, "upper_mark_eV": -1.1}}, "shares_within_0.3_eV_of_the_valence_band_top_percent": {"O 2p": 97, "Ca 3d": 2, "the rest": 1}, "shares_within_0.3_eV_of_the_conduction_band_bottom_percent": {"O 2p": 2, "Si 3p": 2, "Ca 3d": 1, "the rest": 96}, "shares_of_the_highest_filled_state_percent": {"O 2p": 99, "the rest": 1}, "shares_of_the_lowest_empty_state_percent": {"Ca 3d": 1, "Si 3p": 1, "the rest": 97}}, "structure": {"cell": {"a": 5.035, "c": 17.917}, "sites": [["K", "4e", 0, 0, 0.1296], ["Ca", "2c", "1/3", "2/3", 0.25], ["Si", "4f", "1/3", "2/3", 0.0337], ["C", "2d", "1/3", "2/3", 0.75], ["O", "4f", "1/3", "2/3", 0.1216], ["O", "6g", 0.4037, 0, 0], ["O", "6h", 0.8138, 0.6276, 0.25]], "relaxed_in": "r²SCAN", "starting_structure": "a calculated one from the Open Quantum Materials Database"}, "ground_state": {"method": "r²SCAN", "program": "our DFT code", "energy_above_hull_meV_per_atom": 0, "magnetic_order": "none"}, "notes_on_the_results": {"notes": ["The highest energy at which K 3p holds most of the states is −11.90 eV, and the next band begins 1.70 eV above that.", "The rest of the states lies in shells that aren't named, such as most elements' outer s, or in no orbital, as between the atoms. At the conduction-band bottom it is so large that the named shells are a poor description. Most metals' empty p shells aren't projected on, so their neighbours' counts and shares take in part of that weight."]}, "run_times": {"this_property": ["Our DFT code, r²SCAN single point with density of states, 2 runs (28 atoms, 108 k-points, 676-point k-mesh for the density of states): 54 to 76 s each on 16 vCPUs (Intel Xeon).", "Of these, the runs added for the analysis of the shells (methods run: r²SCAN) used 20 vCPU-minutes.", "Of these, the runs added for the analysis of the band edges (methods run: r²SCAN) used 14 vCPU-minutes.", "A calculation may also rest on runs that weren't added for it."]}}